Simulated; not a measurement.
{"formula": "AgInW2O8", "space_group": "P2/c", "property": "doping limits", "method": {"name": "r²SCAN supercells of the charged native defects, at one k-point, corrected for their size, and set against HSE06's band edges", "program": "VASP 6.6.1, with our DFT code for the band edges and the permittivity, and pydefect 0.10.1 for the correction", "known_error": "Where two crystals' limits differed by 0.75 eV or more, the one with the lower value had reached the higher measured carrier density in 26 of 26 p-type pairs, mostly against three oxides, and 36 of 47 n-type ones, and in wide gaps the limits can be too hopeful by 0.7 eV or more."}, "notes": ["A limit is the Fermi level at which the first of these native defects costs nothing, and says nothing of whether a dopant dissolves or is shallow.", "The remaining notes are on the crystal's structure and ground state.", "r²SCAN puts Cu's and Ag's filled d levels too high, so such a compound's gap is typically 0.8 to 1.5 eV too narrow, and can close."], "caution": "Some of these results are doubtful; see the notes after them.", "structure": {"cell": {"a": 10.271, "b": 5.84, "c": 5.039, "beta": 90.84}, "sites": [["Ag", "2e", 0, 0.186, 0.25], ["In", "2f", 0.5, 0.1858, 0.25], ["W", "4g", 0.2597, 0.3223, 0.7549], ["O", "4g", 0.1476, 0.1319, 0.6197], ["O", "4g", 0.1714, 0.4051, 0.0622], ["O", "4g", 0.369, 0.3961, 0.4514], ["O", "4g", 0.3847, 0.1234, 0.8963]], "relaxed_in": "r²SCAN", "starting_structure": "a calculated one from the Materials Project"}, "values": {"host_band_gap_eV": 3.52, "p_type_limit_above_valence_band_eV": 1.26, "n_type_limit_below_conduction_band_eV": 1.18, "growth_for_these_limits": "the best for each doping"}, "ground_state": {"method": "r²SCAN", "program": "our DFT code", "energy_above_hull_meV_per_atom": 0, "magnetic_order": "none"}, "notes_on_the_results": {"notes": ["The limits are from vacancies of Ag, In, W and O; interstitial Ag, In, W and O; the antisites O on Ag, O on W, O on In, Ag on O, W on O, W on Ag, W on In, In on O, In on Ag, Ag on W, Ag on In and In on W. Of the sites of O, only three were calculated. Net charges are in brackets, with any spin. With its electrons paired, each is taken at its usual charges, or, if it has none, at growing charges of both signs, up to one that is too great for it, and beyond 4 only as far as its ions' full charges lead. Unpaired electrons are tried where one of those states has a level for them. A listed state needn't be the defect's stable one anywhere in the gap, and at a high charge may include carriers that the host traps beside it. The supercell has 96 atoms, and its images lie 11.6 Å apart. There, at one mean-value k-point, away from Γ, VASP relaxed 163 defect structures with PBEsol, and then, with r²SCAN, each defect's best at each charge that it held. A relaxation stops, often at its first step in the second functional, once it is predicted to gain under 4 meV more in the first or 8 meV in the second, and that gain is counted. One that runs out of steps may have up to 50 meV left. The size correction (after Kumagai and Oba) uses a static permittivity of 11.0 to 17.4 by axis.", "Aligned by the mean electrostatic potential, HSE06's valence-band top lies 0.81 eV below r²SCAN's, and its conduction-band bottom 0.39 eV above r²SCAN's, whose gap is 2.32 eV with the supercell's settings. These values leave out spin–orbit coupling, which narrows the ground state's gap by 0.08 eV. HSE06 can make a gap this wide too narrow, and both limits too hopeful. In our tests the limits were up to 0.7 eV too hopeful in main-group oxides and nitrides, and the gaps fell shortest in salts, while those of titanates and a tantalate were about right. The chemical potentials are bounded by the crystal's competing phases, calculated in our DFT code with r²SCAN at 0 K, and by O₂ at 1000 K and 1 bar, with free energies from CODATA and the NIST-JANAF tables. Any lower form of its own formula is ignored.", "p-type limit: 1.26 eV, counted from the valence-band top into the gap. With the Fermi level there, In on Ag (2+) costs nothing. This is in the growth that favours p-type doping most, with chemical potentials, counted from the elements at 0 K, of 0.00 eV for Ag, −3.06 eV for In, −5.95 eV for W and −1.10 eV for O, in equilibrium with elemental Ag, O₂ gas at 1000 K and 1 bar and solid WO₃ from the Materials Project.", "In that growth, with the Fermi level at the valence-band top, the formation energies, in the order in which the donors would pin it, are −2.51 eV for In on Ag (2+), −2.25 eV for interstitial In (3+), −1.95 eV for W on In (3+), −1.89 eV for W on Ag (5+), −0.29 eV for interstitial Ag (+), −0.49 eV for the O vacancy (2+), −0.97 eV for W on Ag (4+, spin 1/2), −0.63 eV for Ag on O (3+), −0.30 eV for W on In (2+, spin 1/2), −0.70 eV for In on O (5+), −0.30 eV for interstitial W (6+), 0.06 eV for interstitial In (2+, spin 1/2), 0.05 eV for In on Ag (+, spin 1/2), 0.30 eV for interstitial W (5+, spin 1/2), 1.06 eV for W on O (8+), 0.59 eV for In on O (4+, spin 1/2), 1.07 eV for W on O (7+, spin 1/2), 0.67 eV for Ag on O (2+, spin 1/2), 1.14 eV for In on O (3+), 2.33 eV for W on O (6+), 3.14 eV for W on O (5+, spin 1/2), 4.09 eV for W on O (4+), 2.59 eV for In on O (2+, spin 1/2), 1.43 eV for the O vacancy (+, spin 1/2), 5.37 eV for W on O (3+, spin 1/2), 2.41 eV for Ag on O (+), 2.76 eV for interstitial In (+), 3.42 eV for O on Ag (+), 7.23 eV for W on O (2+), 5.07 eV for In on O (+, spin 1) and 9.62 eV for W on O (+, spin 1/2). In on Ag (2+) has 6 O at 2.20 to 2.28 Å, where Ag had 6 O at 2.38 to 2.49 Å.", "n-type limit: 1.18 eV, counted from the conduction-band bottom into the gap. With the Fermi level there, Ag on In (2−) costs nothing. This is in the growth that favours n-type doping most, with chemical potentials, counted from the elements at 0 K, of 0.00 eV for Ag, −2.76 eV for In, −5.51 eV for W and −1.25 eV for O, in equilibrium with elemental Ag, solid WO₃ from the Materials Project and solid In₂WO₆ (structure by analogy). The limit depends on how stable solid In₂WO₆ really is, for which only a predicted structure was used.", "In that growth, with the Fermi level at the conduction-band bottom, the formation energies, in the order in which the acceptors would pin it, are −2.36 eV for Ag on In (2−), −1.16 eV for the Ag vacancy (−), −3.30 eV for the In vacancy (3−), −1.81 eV for In on W (3−), −0.95 eV for In on W (2−, spin 1/2), −1.73 eV for Ag on W (5−), −1.47 eV for the W vacancy (6−), −0.68 eV for O on Ag (3−), −0.87 eV for Ag on W (4−, spin 1/2), −0.38 eV for O on In (3−), −0.22 eV for interstitial O (2−), −0.47 eV for the W vacancy (5−, spin 1/2), −0.23 eV for O on In (4−, spin 1/2), −0.19 eV for O on In (5−), 0.42 eV for O on Ag (2−, spin 1/2), 1.27 eV for O on W (5−, spin 1/2), 2.32 eV for O on W (6−), 1.86 eV for O on W (4−), 0.58 eV for Ag on In (−, spin 1/2), 2.47 eV for O on W (3−, spin 1/2), 1.30 eV for interstitial O (−, spin 1/2), 5.93 eV for Ag on O (3−), 2.27 eV for O on Ag (−), 4.76 eV for O on W (2−), 8.05 eV for In on O (3−), 7.67 eV for In on O (2−, spin 1/2), 3.90 eV for O on In (−), 10.22 eV for W on O (2−), 5.60 eV for Ag on O (−), 8.17 eV for In on O (−) and 10.58 eV for W on O (−, spin 1/2). Where a defect costs more at a greater charge, by these energies it never takes that charge with the Fermi level in the gap. For a lower form of O on W (6−) there is only a rough estimate from PBEsol, by which it would pin the Fermi level later. Ag on In (2−) has 6 O at 2.21 to 2.46 Å, where In had 6 O at 2.09 to 2.29 Å.", "O on Ag (3+), O on Ag (2+), O on W (2+), O on W (+) and O on In (+) are left out, since each doesn't hold that charge here, and takes electrons from the valence band or from distant atoms. O on W (8−), O on W (7−), Ag on O (2−), W on O (4−), W on O (3−), In on W (5−) and In on W (4−) are left out, since each doesn't hold that charge here, and gives electrons to the conduction band or to distant atoms. Whether a defect holds a charge was tested only in PBEsol or r²SCAN, so a state that is left out might be held with the Fermi level between r²SCAN's band edge and HSE06's. A hole or an electron in a wide orbital that is made of a band's own states is taken to move with that band's edge from r²SCAN to HSE06. The formation energies above include that change, which is 0.77 eV for Ag on O (−), 0.77 eV for Ag on O (3−), 0.81 eV for Ag on In (−, spin 1/2), 0.77 eV for In on O (−), 0.77 eV for In on O (3−) and 0.39 eV for In on O (2−, spin 1/2).", "Another form of this crystal is 3 meV per atom lower, so this one may be unstable to a distortion that this supercell can't hold."]}, "run_times": {"this_property": ["Our DFT code, r²SCAN single point (24 atoms, 36 k-points): 15 s on 4 vCPUs (AMD EPYC).", "Our DFT code, HSE06 single point with band energies (24 atoms, 36 k-points, bands at 6 k-points): 3.8 min on 16 vCPUs (AMD EPYC).", "Our DFT code, r²SCAN single point with band energies (24 atoms, 64 k-points, bands at 4 k-points): 21 s on 4 vCPUs (AMD EPYC).", "Our DFT code, r²SCAN DFPT Γ-point phonons, permittivity and Born charges with their ground state (24 atoms, 48 k-points, further k-points of its own for the field's response): 87 s on 16 vCPUs (AMD EPYC).", "pydefect, finite-size charge corrections, 229 runs: 1 to 5 s each on 4 vCPUs, summing to 9.1 min.", "Its runs, timed or not, include those on the perfect crystal, and any on an element, but not those behind its hull of competing phases."]}}